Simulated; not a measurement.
{"material": "amorphous Co₇₅B₁₂Mo₈Ga₅", "nominal_atomic_percent": {"B": 12.0, "Co": 75.0, "Ga": 5.0, "Mo": 8.0}, "how_its_cells_were_made": "The learned potential PET-OMat-S 1.0 cooled 4 melts of about 100 atoms (starting temperature 2900 to 3400 K) at 81 to 93 K/ps, with its pressure corrected to DFT's, to 45% of their starting temperature, and then to 300 K in a few ps. VASP, in r²SCAN at one k-point, with collinear spin from a ferromagnetic start, then relaxed each glass's atoms and volume at 0 K. So fast a quench leaves more disorder than a real glass has, and the composition may really crystallise or unmix.", "cell": "Number 2 of 4. One cell's values scatter about the glass's.", "atoms_in_the_cell": {"B": 12, "Co": 75, "Ga": 5, "Mo": 8}, "structure": {"method": "A learned potential's quench, relaxed in r²SCAN by VASP.", "cubic_cell_side_angstrom": 10.247, "positions_angstrom": {"B": [[3.43, 1.32, 7.43], [8.41, 3.68, 3.17], [4.58, 4.35, 6.02], [4.42, 4.37, 1.47], [7.97, 1.9, 9.92], [4.91, 8.68, 4.37], [5.77, 4.87, 4.58], [0.21, 1.51, 8.12], [1.07, 8.2, 3.52], [8.03, 8.82, 1.85], [0.64, 2.6, 4.54], [4.88, 1.43, 4.3]], "Co": [[2.05, 10.23, 6.51], [6.05, 6.84, 4.06], [7.47, 5.94, 0.07], [6.47, 9.91, 7.69], [8.92, 3.09, 5.22], [7.57, 1.41, 6.36], [0.07, 4.5, 3.79], [9.71, 6.96, 3.27], [6.01, 8.62, 2.38], [1.07, 0.62, 4.12], [8.64, 3.88, 9.92], [3.85, 7.69, 2.81], [2.89, 5.83, 1.31], [3.69, 5.74, 7.46], [6.31, 8.27, 5.9], [4.52, 10.14, 2.94], [1.03, 1.19, 1.72], [10.21, 1.25, 6.22], [7.86, 5.18, 4.35], [1.39, 5.71, 7.79], [0.24, 8.93, 5.34], [8.65, 0.11, 0.65], [9.35, 5.99, 8.95], [5.12, 1.91, 6.45], [9.32, 7.52, 0.83], [5.58, 6.17, 8.96], [6.7, 2.26, 8.36], [0.81, 7.57, 9.3], [8.98, 2.9, 7.7], [3.88, 4.73, 9.71], [2.63, 8.91, 4.59], [9.92, 9.41, 2.59], [6.05, 5.89, 6.42], [0.72, 3.77, 6.27], [1.99, 6.35, 3.43], [8.39, 7.09, 5.49], [2.99, 1.54, 3.07], [0.73, 5.55, 0.39], [4.32, 9.9, 6.07], [6.9, 2.48, 3.95], [6.11, 3.83, 10.25], [7.49, 7.26, 7.81], [2.24, 9.56, 2.33], [3.32, 0.67, 0.66], [0.66, 9.72, 0.21], [8.89, 8.68, 9.05], [7.71, 2.62, 1.53], [8.56, 0.63, 8.44], [6.83, 3.65, 6.13], [4.39, 2.28, 9.23], [8.46, 9.32, 6.56], [2.66, 4.71, 5.38], [4.52, 3.32, 4.32], [7.43, 6.82, 2.23], [4.22, 5.39, 3.27], [5.23, 4.02, 7.91], [3.06, 6.89, 9.45], [4.39, 0.06, 8.61], [6.37, 4.57, 2.49], [2.14, 7.9, 7.06], [7.39, 4.77, 8.21], [0.41, 9.68, 7.94], [2.51, 9.16, 9.1], [7.23, 0.44, 2.57], [1.41, 7.66, 1.41], [9.51, 2.01, 3.08], [6.29, 0.12, 4.82], [2.92, 3.44, 7.62], [7.87, 8.58, 3.89], [5.26, 6.37, 1.09], [2.04, 1.27, 8.88], [8.86, 5.16, 1.83], [9.91, 7.48, 7.25], [9.02, 5.14, 6.6], [10.04, 1.85, 9.99]], "Ga": [[0.79, 3.7, 8.83], [4.18, 8.68, 0.62], [4.7, 8.05, 7.78], [8.75, 0.41, 4.52], [0.14, 3.46, 1.45]], "Mo": [[6.77, 8.4, 10.18], [2.67, 2.15, 5.49], [0.8, 6.41, 5.42], [3.88, 6.93, 5.32], [2.32, 3.86, 2.99], [2.57, 3.03, 0.58], [6.11, 0.68, 0.17], [5.1, 2.27, 1.94]]}}, "density": {"method": "The volume that VASP's r²SCAN gave after the learned potential's quench.", "known_error": "Against 31 measured amorphous metals it was 3% high on average, and its root-mean-square error in a change was 9%.", "g_per_cm3": 8.74}}